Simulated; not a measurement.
{"formula": "LaCoTeO6", "space_group": "P312", "property": "electric field gradients and quadrupole couplings", "method": {"name": "r²SCAN+U (U = 2.3 eV on Co)", "program": "dft", "known_error": "In our tests on 74 crystals, none a known magnet or with a U, 83 quadrupole couplings lay typically 10% from the measured ones, but small ones can be far off, and in four salts with nearly degenerate d orbitals Fe's Mössbauer splittings were mostly 1.6 to 3 times too large."}, "notes": ["The gradients are for atoms at rest. Vzz is the tensor's principal value of largest size. A coupling is the size of eQVzz/h, for the isotope's tabulated quadrupole moment Q (Stone, IAEA, INDC(NDS)-0833, 2021).", "Spin–orbit coupling is left out, which can move the gradients at and beside Te. In our tests it moved some heavy elements' by next to nothing, and Bi's in Bi₂Se₃ by over half.", "The remaining notes are on the crystal's structure and ground state.", "In a compound of low-spin Fe, Co or Ni without moments, the gap in r²SCAN+U can be too wide as well as too narrow."], "caution": "Some of these results are doubtful; see the notes after them.", "values": {"sites": {"La": {"Vzz_1e21_V_per_m2": -15.7, "asymmetry": 0.0, "isotope": "139La", "quadrupole_coupling_size_MHz": 78.4, "highest_NQR_line_MHz": 16.8}, "Co": {"Vzz_1e21_V_per_m2": 0.48, "asymmetry": 0.0, "Vzz_axis": "along c", "isotope": "59Co", "quadrupole_coupling_size_MHz": 4.89, "highest_NQR_line_MHz": 1.05}, "Te": {"Vzz_1e21_V_per_m2": 3.82, "asymmetry": 0.0}, "O": {"Vzz_1e21_V_per_m2": -9.36, "asymmetry": 0.95, "isotope": "17O", "quadrupole_coupling_size_MHz": 5.8, "highest_NQR_line_MHz": 1.55}}}, "structure": {"cell": {"a": 5.055, "c": 5.265}, "sites": [["La", "1a", 0, 0, 0], ["Co", "1d", "1/3", "2/3", 0.5], ["Te", "1f", "2/3", "1/3", 0.5], ["O", "6l", 0.0017, 0.3734, 0.7042]], "relaxed_in": "r²SCAN+U (U = 2.3 eV on Co)", "starting_structure": "a calculated one from the Alexandria database"}, "ground_state": {"method": "r²SCAN+U", "program": "dft", "energy_above_hull_meV_per_atom": 0, "magnetic_order": "none"}, "notes_on_the_results": {"notes": ["By Löwdin's projections, Co's d orbitals hold 7.25 electrons, and dxy + dx²−y² − (dxz + dyz)/2 − dz² is 0.00, with z along the axis of Vzz. These counts move charge from anions to cations, so they compare only between sites with like neighbours, and to about 0.03 electron. A positive imbalance makes Vzz more positive, but uneven p orbitals, which aren't counted, often outweigh it.", "Where the asymmetry is near 1, Vzz's sign and axis say little."]}, "run_times": {"this_property": ["r²SCAN+U single point with electric field gradients (9 atoms, 448 k-points): 25 s on 4 vCPUs (AMD EPYC).", "r²SCAN+U single point (9 atoms, 448 k-points): 27 s on 4 vCPUs (AMD EPYC).", "Together these used 3.5 vCPU-minutes."]}}